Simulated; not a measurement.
{"formula": "LiAg4F7", "space_group": "P1", "property": "magnetic ground state among collinear orders", "method": {"name": "r²SCAN", "program": "dft", "known_error": "On insulators without a U in our tests, it told rightly whether a magnet has a net moment or is an antiferromagnet in 124 of 135, missed measured ordered moments by 0.4 μB on average, and gave an order to 9 of 22 that really have none. Its competing phases and elements may have used any of our builds. Put on one zero, their energies agreed within 0.13 meV per atom in nine of ten, but about one magnetic run in fifty ended in another state."}, "notes": ["The moments are spins alone, and a site's is that within a sphere whose radius is about 0.4 of its atom's shortest bond.", "A label such as Ag1 counts that element's sites, in the structure's order."], "caution": "Some of these results are doubtful; see the notes after them.", "values": {"magnetic_order": "antiferromagnetic", "kind_of_order_is_decided_in_this_method": true, "net_moment_μB_per_formula_unit": 0.0, "site_moments_μB": {"Ag1": [0.44, -0.44], "Ag2": [0.47, -0.47], "Ag4": [0.04, -0.04], "F1": [0.09, -0.09], "F2": [0.11, -0.11], "F4": [0.09, -0.09], "F5": [0.09, -0.09], "F6": [0.09, -0.09], "F7": [0.1, -0.1]}, "list_of_orders": [{"order": "the ground state's order (spins opposed in all of the Ag1–Ag1 pairs at 3.23 Å, all of the Ag1–Ag2 pairs at 3.91 Å, none of the Ag1–Ag1 pairs at 5.59 Å and none of the Ag1–Ag2 pairs at 5.69 Å)", "energy_meV_per_magnetic_atom": -47}, {"order": "spins opposed in none of the Ag1–Ag1 pairs at 3.23 Å, all of the Ag1–Ag2 pairs at 3.91 Å, all of the Ag1–Ag1 pairs at 5.59 Å and none of the Ag1–Ag2 pairs at 5.69 Å", "energy_meV_per_magnetic_atom": -47}, {"order": "spins opposed in all of the Ag1–Ag1 pairs at 3.23 Å, all of the Ag1–Ag2 pairs at 3.91 Å, all of the Ag1–Ag1 pairs at 5.59 Å and all of the Ag1–Ag2 pairs at 5.69 Å", "energy_meV_per_magnetic_atom": -46}, {"order": "parallel spins", "energy_meV_per_magnetic_atom": 0}]}, "structure": {"cell": {"a": 3.233, "b": 5.592, "c": 9.355, "alpha": 107.89, "beta": 93.15, "gamma": 99.45}, "sites": [["Li", "1a", 0, 0, 0], ["Ag", "1a", 0.0183, 0.1988, 0.4102], ["Ag", "1a", 0.1855, 0.4624, 0.8521], ["Ag", "1a", 0.3979, 0.8274, 0.6254], ["Ag", "1a", 0.6854, 0.5787, 0.2076], ["F", "1a", 0.0686, 0.2457, 0.1953], ["F", "1a", 0.4157, 0.7814, 0.0454], ["F", "1a", -0.0071, 0.1836, 0.6367], ["F", "1a", 0.3171, 0.8827, 0.3694], ["F", "1a", 0.4865, 0.2047, 0.9248], ["F", "1a", 0.7349, 0.5214, 0.4695], ["F", "1a", 0.8744, 0.7314, 0.794]], "relaxed_in": "r²SCAN", "starting_structure": "a calculated one from the Alexandria database"}, "ground_state": {"method": "r²SCAN", "program": "dft", "energy_above_hull_meV_per_atom": 19}, "notes_on_the_results": {"notes": ["By their coarse meshes of k-points, the list's energies can be several meV off.", "The crystal's relaxation moved far from the starting structure.", "Spins are opposed in all of the Ag1–Ag1 pairs at 3.23 Å and in all of the Ag2–Ag2 pairs at 3.23 Å. The spins form (101) layers 1.1 to 1.8 Å apart, two up and two down.", "This is the lowest state found from 28 collinear starts. The list's distances and energies, per magnetic atom, are from rougher runs with fewer k-points, on one structure close to the final one. With the two compared states relaxed and with the full k-points, this state lies 34 meV per magnetic atom below parallel spins. The list leaves out further states, from −44 up. The atoms that count as magnetic here are half of the Ag.", "By our own fit to the orders' energies, the couplings compete. So a non-collinear order, which this search leaves out, may be lower.", "Without a U, the gap in r²SCAN of a compound with moments on an open d shell can be several times too narrow."]}}